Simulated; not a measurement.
{"title": "H* + H* → H₂(g), at the two atoms of one dimer (Si–H and Si–H) on Si(001)-2×1, with one As atom in the nearest like top site that isn't bonded to the site", "sort": "recombinative desorption", "process": "epitaxy on Si from the vapour, or its doping, pretreatment or contamination", "equation": "H* + H* → H₂(g)", "surface": "Si(001)-2×1, with one As atom in the nearest like top site that isn't bonded to the site: rows of dimers, eight to a cell. It is clean but for the reacting site. The site is the two atoms of one dimer (Si and Si), which each bear H. In the equation, * marks a group on the surface.", "series": [{"series": "recombinative desorption, as a guest atom changes (reaction: H* + H* → H₂(g); crystal: Si; face: (001)-2×1; cover of the other sites: none; at the two atoms of one dimer (Si–H and Si–H))", "what_changes": "a guest atom", "here": "with one As atom in the nearest like top site that isn't bonded to the site"}, {"series": "recombinative desorption, as the reaction changes (crystal: Si; face: (001)-2×1; cover of the other sites: none; site: the two atoms of one dimer; a guest atom: with one As atom in the nearest like top site that isn't bonded to the site)", "what_changes": "the reaction", "here": "H* + H* → H₂(g), at the two atoms of one dimer (Si–H and Si–H)"}, {"series": "recombinative desorption, as the cover of the other sites changes (reaction: H* + H* → H₂(g); crystal: Si; face: (001)-2×1; a guest atom: with one As atom in the nearest like top site that isn't bonded to the site; at the two atoms of one dimer (Si–H and Si–H))", "what_changes": "the cover of the other sites", "here": "none"}, {"series": "recombinative desorption, as the site changes (reaction: H* + H* → H₂(g); crystal: Si; face: (001)-2×1; cover of the other sites: none; a guest atom: with one As atom in the nearest like top site that isn't bonded to the site)", "what_changes": "the site", "here": "at the two atoms of one dimer (Si–H and Si–H)"}], "method": {"slab": "The slab has 7 atomic layers, and was built at the bulk's r²SCAN+rVV10 lattice constants. Its lowest two layers are held, as is the underside's ending of H. The top's reconstruction and cover were chosen, and weren't tested against others. For this record DFT relaxed all but the 64 held atoms of the slab's 146 (Si₁₁₁AsH₃₄), in a periodic cell of 15.37 by 15.37 Å at 90° (2.36 nm²) that is 22.5 Å high.", "dft": "Plane-wave PAW DFT in our DFT code, with a cutoff of 510 eV (around which the plane waves fade out), the single k-point (0.25, 0.25), Gaussian smearing of 0.02 eV and a dipole correction. Each gas is one molecule in a box, at the same cutoff. Structures were converged on r²SCAN+rVV10's own forces, to 0.03 eV/Å unless a doubt says otherwise, by our optimiser, in which a learned potential only chooses the next point. Each energy is then a single point with a search for lower electronic states, magnetic ones included. The values in HSE06-D3(BJ), rev-vdW-DF2 and RPBE are such single points on r²SCAN+rVV10's structures, and not those methods' own minima or saddles. RPBE has no dispersion term, so can put a state that dispersion binds, as it does a large adsorbed molecule, far too high.", "search": "Paths were searched with the potential PET-MAD (PET-MAD-S 1.6, learned from r²SCAN without spin), with D3(BJ) added. From 3 choices of reacting atoms it relaxed 96 poses with the bonds half made, tried to climb from 3 of them to saddles, and drove the bonds from 10 other starts, and found 13 paths, repeats included. 2 of the lowest paths were then tried in DFT. The record gives one that runs downhill from the gas if there is one, and otherwise the lowest, preferring those without side reactions. Each saddle has a negative curvature in DFT, and was followed down on both sides. A lower path, or another reaction altogether, may exist.", "zero_point_terms": "They are harmonic, from the vibrations of 8 atoms at and around the reacting bonds, with all the others held. Each is for r²SCAN+rVV10's own states, and needn't suit a method whose value is between others.", "warnings": "The optimiser's points go through the program's interface for dynamics, which can warn of a trajectory's energy whenever the search jumps to an unrelated structure. A real change of electronic state at a given structure shows against its single point, and is then listed as a doubt."}, "known_errors": ["This sort of step missed our check against measurements. Against 6 measured barriers to the desorption of H₂ from Si, Ge and diamond, and of HCl and HBr from Ge, with zero-point terms added and the lowest of our mechanisms for each, r²SCAN+rVV10 was off by 0.33 eV on average (15% of their mean size), and too high in 4. On the same structures the error was 0.34 eV (15%) in HSE06-D3(BJ), 0.43 eV (19%) in rev-vdW-DF2, 0.49 eV (21%) in RPBE. Of 8 differences over 0.3 eV between those cases, r²SCAN+rVV10 had the right sign in 8, and was off by 0.63 eV (39%) on average. Most of the references rest on desorption peaks with an assumed prefactor, and are uncertain by about 15%. The largest misses, on diamond, are each for one mechanism. ", "In 94 random steps of this kind, a second search with two to four times the tries found a path more than 0.1 eV lower, or one with no barrier, in 6, where barriers averaged 1.0 eV. Six slower ones hadn't ended, and neither search can find a mechanism that wasn't among its routes.", "On our structures, mostly of non-metals, VASP's single points repeated 133 of r²SCAN+rVV10's barriers to 0.008 eV on average (1% of their mean size), and 159 reaction energies to 0.012 eV (1%). A finer k-mesh moved such values by under 0.01 eV on average (under 1%), and by 0.17 eV at most.", "Energies are electronic ones, extrapolated to no smearing, with no zero-point, thermal or entropy terms and no spin–orbit coupling. They hold for this slab and coverage, and the slab's size wasn't varied for this case."], "reacting_bonds": {"site_and_mechanism": "the two groups join and leave", "bonds_to_form": ["H145–H146"], "bonds_to_break": ["Si11–H145", "Si12–H146"], "pairs_that_the_search_drew_together": ["Si12–H145"]}, "outcome": "One saddle was found on the path.", "values": [{"quantity": "barrier", "definition": "The energy of the saddle less that of the surface before the step.", "eV": {"r²SCAN+rVV10": 2.58, "HSE06-D3(BJ)": 2.54, "rev-vdW-DF2": 2.41, "RPBE": 2.43}, "agreement": "The slab's 3 methods with dispersion span 0.17 eV, or 7% of r²SCAN+rVV10's value.", "zero_point_term_to_add_eV": {"r²SCAN+rVV10": -0.1}}, {"quantity": "reverse barrier", "definition": "The energy of the saddle less that of the path's end.", "eV": {"r²SCAN+rVV10": 0.49, "HSE06-D3(BJ)": 0.52, "rev-vdW-DF2": 0.61, "RPBE": 0.69}, "agreement": "The slab's 3 methods with dispersion span 0.12 eV, or 24% of r²SCAN+rVV10's value.", "zero_point_term_to_add_eV": {"r²SCAN+rVV10": 0.02}}, {"quantity": "reaction energy", "definition": "The energy of the products apart less that of the surface before the step. It's negative where the step releases energy. The surface after is the lowest of 3 relaxed forms.", "eV": {"r²SCAN+rVV10": 2.14, "HSE06-D3(BJ)": 2.1, "rev-vdW-DF2": 1.87, "RPBE": 1.74}, "agreement": "The slab's 3 methods with dispersion agree on the sign, and span 0.27 eV, or 13% of r²SCAN+rVV10's value. RPBE, without dispersion, has the same sign as r²SCAN+rVV10.", "zero_point_term_to_add_eV": {"r²SCAN+rVV10": -0.16}}, {"quantity": "reaction energy before anything leaves", "definition": "The energy of the path's end less that of the surface before the step.", "eV": {"r²SCAN+rVV10": 2.08, "HSE06-D3(BJ)": 2.01, "rev-vdW-DF2": 1.8, "RPBE": 1.74}, "agreement": "The slab's 3 methods with dispersion agree on the sign, and span 0.28 eV, or 13% of r²SCAN+rVV10's value. RPBE, without dispersion, has the same sign as r²SCAN+rVV10.", "zero_point_term_to_add_eV": {"r²SCAN+rVV10": -0.12}}, {"quantity": "desorption energy of what leaves", "definition": "The energy of the products apart less that of the path's end. It includes the surface's relaxation afterwards, and no barrier to it was searched for.", "eV": {"r²SCAN+rVV10": 0.05, "HSE06-D3(BJ)": 0.09, "rev-vdW-DF2": 0.07, "RPBE": 0.0}, "agreement": "The slab's 3 methods with dispersion agree on the sign, and span 0.04 eV.", "zero_point_term_to_add_eV": {"r²SCAN+rVV10": -0.04}}], "rate_constants": {"about": "log₁₀ of rates in s⁻¹ over one saddle at one site, by harmonic transition-state theory. Each takes its method's energies, and r²SCAN+rVV10's quantum vibrations of the atoms that the zero-point terms cover, with those under 50 cm⁻¹ raised to that. The spread is that of the methods with dispersion. It isn't the whole error, since tunnelling, other paths, anharmonic motion and the other atoms' entropy are left out. None is given where a barrier is too low for the theory, or from a molecule that the method binds by under 3kT. They haven't been checked against measurements, and aren't rates of growth or etching.", "tables": [{"of": "From the surface before the step over the saddle.", "rates": [{"celsius": 400, "log10_per_second": {"r²SCAN+rVV10": -5.4, "HSE06-D3(BJ)": -5.0, "rev-vdW-DF2": -4.1, "RPBE": -4.2}, "spread_in_decades": 1.3}, {"celsius": 600, "log10_per_second": {"r²SCAN+rVV10": -1.0, "HSE06-D3(BJ)": -0.8, "rev-vdW-DF2": -0.1, "RPBE": -0.2}, "spread_in_decades": 0.9}, {"celsius": 800, "log10_per_second": {"r²SCAN+rVV10": 1.7, "HSE06-D3(BJ)": 1.9, "rev-vdW-DF2": 2.5, "RPBE": 2.4}, "spread_in_decades": 0.8}, {"celsius": 1000, "log10_per_second": {"r²SCAN+rVV10": 3.6, "HSE06-D3(BJ)": 3.7, "rev-vdW-DF2": 4.2, "RPBE": 4.2}, "spread_in_decades": 0.6}]}]}, "notes": ["HSE06-D3(BJ)'s values are less sure, since the program warned of the surface before the step, the saddle, the path's end and the surface after the step (dispersion reference change)."], "states": {"about": "All of these are r²SCAN+rVV10's, unless a key names another method. An atom's number is its place in the cell, and a bonded neighbour is any atom within about 1.3 times the sum of the covalent radii, which at a saddle can be a mere contact. Energies count from the surface before the step, with any arriving gas far away. An imaginary wavenumber is from DFT's curvature along a direction that the optimiser's model gave, so its size is a lower limit. Stiff vibrations are the harmonic ones above 1300 cm⁻¹, of the atoms around the reacting bonds alone. Bader's charges are left out where their basins were doubtful, and on a slab with covalent bonds between like atoms, where their signs can mislead. Löwdin's are on another scale, and are too positive by the electrons that their orbitals miss, as their mean shows. Atoms' moments are Hirshfeld's. A slab's gap and edges are those of the whole thin slab at its k-points, surface states and underside included, so they aren't the material's own. Those points omit Γ, so they can overstate even the slab's gap, and serve only to compare states. Where a molecule has no bound empty level, its LUMO is a state of its box. The dipole is the whole cell's, and is positive where its positive end is on top.", "in_order": [{"state": "the surface before the step", "is": "a minimum", "energy_eV": 0.0, "lengths_Å": {"H145–H146": 3.49, "Si11–H145": 1.49, "Si12–H146": 1.49, "Si12–H145": 3.27}, "stiff_vibrations_per_cm": [2163, 2169], "bonded_neighbours_Å": {"Si11": "H145 1.49, Si27 2.36, Si23 2.37, Si12 2.40", "Si12": "H146 1.49, Si24 2.35, Si28 2.36, Si11 2.40", "H145": "Si11 1.49", "H146": "Si12 1.49"}, "loewdin_charges_e": {"Si11": 0.16, "Si12": 0.16, "H145": -0.04, "H146": -0.04, "mean of all atoms": 0.04}, "moments_muB": {"cell": 1.0, "Si8": 0.58}, "gap_eV": {"r²SCAN+rVV10": 0.63, "HSE06-D3(BJ)": 1.0}, "band_edges_from_the_vacuum_eV": {"r²SCAN+rVV10": {"highest_filled": -5.29, "lowest_empty": -4.66}, "HSE06-D3(BJ)": {"highest_filled": -5.45, "lowest_empty": -4.45}}, "dipole_e_Å": -0.26}, {"state": "the path's start", "is": "a minimum", "energy_eV": 0.0, "lengths_Å": {"H145–H146": 3.48, "Si11–H145": 1.49, "Si12–H146": 1.49, "Si12–H145": 3.27}}, {"state": "the saddle", "is": "a saddle", "energy_eV": 2.58, "lengths_Å": {"H145–H146": 0.97, "Si11–H145": 2.08, "Si12–H146": 1.68, "Si12–H145": 1.73}, "angles_deg": {"Si11–H145–H146": 149, "Si12–H146–H145": 77}, "imaginary_wavenumber_per_cm": 863, "stiff_vibrations_per_cm": [1439, 1852], "bonded_neighbours_Å": {"Si11": "Si27 2.38, Si23 2.39, Si12 2.43", "Si12": "H146 1.68, H145 1.73, Si24 2.34, Si28 2.35, Si11 2.43", "H145": "H146 0.97, Si12 1.73", "H146": "H145 0.97, Si12 1.68"}, "loewdin_charges_e": {"Si11": -0.2, "Si12": 0.26, "H145": 0.15, "H146": 0.05, "mean of all atoms": 0.04}, "moments_muB": {"cell": 1.0, "Si8": 0.58}, "gap_eV": {"r²SCAN+rVV10": 0.63, "HSE06-D3(BJ)": 1.01}, "dipole_e_Å": -0.23}, {"state": "the path's end", "is": "a minimum", "energy_eV": 2.08, "lengths_Å": {"H145–H146": 0.74, "Si11–H145": 4.31, "Si12–H146": 3.4, "Si12–H145": 3.25}, "stiff_vibrations_per_cm": [4386], "bonded_neighbours_Å": {"Si11": "Si12 2.32, Si27 2.38, Si23 2.39", "Si12": "Si11 2.32, Si28 2.33, Si24 2.33", "H145": "H146 0.74", "H146": "H145 0.74"}, "loewdin_charges_e": {"Si11": -0.14, "Si12": 0.23, "H145": 0.04, "H146": 0.04, "mean of all atoms": 0.04}, "moments_muB": {"cell": 1.0, "Si8": 0.56}, "gap_eV": {"r²SCAN+rVV10": 0.6, "HSE06-D3(BJ)": 0.96}, "dipole_e_Å": -0.31}, {"state": "the surface after the step", "is": "a minimum", "bonded_neighbours_Å": {"Si11": "Si12 2.31, Si27 2.38, Si23 2.39", "Si12": "Si11 2.31, Si24 2.33, Si28 2.33"}, "loewdin_charges_e": {"Si11": -0.13, "Si12": 0.23, "mean of all atoms": 0.04}, "moments_muB": {"cell": 1.0, "Si8": 0.56}, "gap_eV": {"r²SCAN+rVV10": 0.6, "HSE06-D3(BJ)": 0.96}, "band_edges_from_the_vacuum_eV": {"r²SCAN+rVV10": {"highest_filled": -5.32, "lowest_empty": -4.72}, "HSE06-D3(BJ)": {"highest_filled": -5.48, "lowest_empty": -4.52}}, "dipole_e_Å": -0.32}, {"state": "the leaving gas", "is": "a molecule of H₂", "lengths_Å": {"H145–H146": 0.74}, "stiff_vibrations_per_cm": [4430], "bonded_neighbours_Å": {"H145": "H146 0.74", "H146": "H145 0.74"}, "loewdin_charges_e": {"H145": 0.04, "H146": 0.04, "mean of all atoms": 0.04}, "homo_lumo_gap_eV": {"r²SCAN+rVV10": 10.91, "HSE06-D3(BJ)": 11.49}}]}, "structures": {"about": "Positions in Å of the reacting groups and the atoms that hold them, with the vacuum along +z. The slab is periodic in its plane, so two bonded atoms may be printed a cell apart. The minima and saddles are r²SCAN+rVV10's.", "the path's start": "Si11 8.42 7.65 14.99; Si12 10.83 7.70 14.99; Si23 7.83 5.72 13.75; Si24 11.41 5.78 13.76; Si27 7.79 9.57 13.76; Si28 11.40 9.66 13.81; H145 7.87 7.67 16.38; H146 11.35 7.67 16.39", "the saddle": "Si11 8.28 7.64 15.20; Si12 10.65 7.71 14.66; Si23 7.84 5.77 13.78; Si24 11.41 5.70 13.73; Si27 7.79 9.51 13.80; Si28 11.40 9.74 13.78; H145 10.06 7.66 16.29; H146 11.03 7.68 16.29", "the path's end": "Si11 8.27 7.64 15.22; Si12 10.48 7.73 14.54; Si23 7.83 5.79 13.78; Si24 11.42 5.75 13.75; Si27 7.78 9.50 13.81; Si28 11.42 9.73 13.82; H145 11.97 7.64 17.43; H146 12.66 7.69 17.15"}, "run_times": ["relaxations with the learned potential PET-MAD and D3(BJ) (146 atoms): 96 s on 8 vCPUs (Intel Xeon).", "r²SCAN+rVV10 relaxation in our DFT code, with the learned potential PET-MAD choosing the steps, 7 runs (144 to 146 atoms): 219 to 693 s each on 16 vCPUs (AMD EPYC).", "r²SCAN+rVV10 single point in our DFT code, with a search for lower electronic states, 10 runs (144 to 146 atoms): 167 to 764 s each on 16 vCPUs (AMD EPYC, Intel Xeon).", "search for the step's paths with the learned potential PET-MAD and D3(BJ) (146 atoms): 1,048 s on 16 vCPUs (AMD EPYC).", "r²SCAN+rVV10 search for saddles and their ends in our DFT code, with the learned potential PET-MAD choosing the steps (146 atoms): 1,671 s on 16 vCPUs (AMD EPYC).", "r²SCAN+rVV10 relaxation of a molecule in our DFT code, with the learned potential PET-MAD choosing the steps (2 atoms): 15 s on 8 vCPUs (Intel Xeon).", "r²SCAN+rVV10 single point of a molecule in our DFT code, with a search for lower electronic states (2 atoms): 17 s on 8 vCPUs (Intel Xeon).", "rev-vdW-DF2 single point of a molecule in our DFT code, with a search for lower electronic states (2 atoms): 16 s on 8 vCPUs (Intel Xeon).", "RPBE single point of a molecule in our DFT code, with a search for lower electronic states (2 atoms): 8 s on 8 vCPUs (Intel Xeon).", "HSE06-D3(BJ) single point of a molecule in our DFT code, with a search for lower electronic states (2 atoms): 28 s on 8 vCPUs (Intel Xeon).", "rev-vdW-DF2 single point in our DFT code, with a search for lower electronic states (146 atoms): 139 s on 16 vCPUs (AMD EPYC).", "RPBE single point in our DFT code, with a search for lower electronic states (146 atoms): 93 s on 16 vCPUs (AMD EPYC).", "HSE06-D3(BJ) single point in our DFT code, with a search for lower electronic states (146 atoms): 24 s on one H200.", "rev-vdW-DF2 single points on 3 structures in our DFT code, with a search for lower electronic states (146 atoms): 373 s on 16 vCPUs (AMD EPYC).", "RPBE single points on 3 structures in our DFT code, with a search for lower electronic states (146 atoms): 272 s on 16 vCPUs (AMD EPYC).", "HSE06-D3(BJ) single points on 3 structures in our DFT code, with a search for lower electronic states (146 atoms): 65 s on one H200.", "r²SCAN+rVV10 force constants by finite differences in our DFT code, 4 runs (144 to 146 atoms): 1,055 to 2,630 s each on 16 vCPUs (AMD EPYC, Intel Xeon).", "r²SCAN+rVV10 force constants by finite differences in our DFT code (2 atoms): 59 s on 8 vCPUs (Intel Xeon)."]}